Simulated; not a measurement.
{"formula": "ZrTi2O6", "space_group": "Cm", "property": "Seebeck coefficient against doping and temperature", "of": {"carriers": "holes"}, "method": {"name": "Boltzmann equation at a constant relaxation time, on HSE06's bands with spin–orbit coupling, as our own script fitted them to its levels and r²SCAN's", "program": "The DFT code and BoltzTraP2 26.3.1", "known_error": "In our only tests with gaps over 1 eV in r²SCAN, on three oxides and TiCoSb, whose gaps reach 2.2 eV, it fell short of all 14 measured coefficients, typically by a third."}, "notes": ["BoltzTraP2 interpolated the bands from 237 k-points that symmetry leaves distinct, and misses further points near the edges by about 1 meV.", "Each mass is that of one parabolic band with as many holes and the same conductivity or Seebeck coefficient.", "The values without an axis are for grains of all orientations side by side. In so low a symmetry the axes are the conductivity's principal ones, which are found anew at each doping and temperature.", "While one sign of carrier conducts, the coefficient depends on how the relaxation time changes with energy, and not on its length. The second set of values has scattering in proportion to the density of states, which in doped crystals missed measurements by more, nearly always falling short, and sometimes had the wrong sign.", "Doping only moves the Fermi level in the static crystal's bands, which is crude at 10²¹ per cm³. Phonon drag and polarons are left out, and whether the crystal can be so doped or so heated isn't calculated.", "The remaining notes are on the crystal's structure and ground state.", "In a wide-gap oxide of Ti, V, Nb, Ta, Mo or W, the gap in r²SCAN is typically 0 to 15% below the measured edge of absorption, by our tests."], "caution": "Some of these results are doubtful; see the notes after them.", "values": {"net_doping_per_cm3": [1e+18, 1e+19, 1e+20, 1e+21], "seebeck_coefficient_microvolt_per_K": {"300 K": [742, 545, 355, 188], "600 K": [837, 638, 441, 245], "900 K": [873, 675, 476, 279]}, "seebeck_coefficient_with_scattering_by_density_of_states_microvolt_per_K": {"300 K": [558, 361, 172, 36], "600 K": [719, 520, 325, 150], "900 K": [801, 602, 405, 219]}, "seebeck_coefficient_by_axis_microvolt_per_K": {"best conducting": {"300 K": [740, 542, 351, 180], "600 K": [826, 628, 430, 234], "900 K": [862, 664, 465, 268]}, "second": {"300 K": [765, 568, 378, 209], "600 K": [854, 656, 458, 261], "900 K": [884, 686, 487, 289]}, "third": {"300 K": [724, 527, 340, 188], "600 K": [843, 644, 447, 254], "900 K": [885, 687, 489, 292]}}, "conductivity_over_relaxation_time_1e18_per_ohm_m_s": {"300 K": [0.0092, 0.091, 0.88, 7.4], "600 K": [0.0058, 0.058, 0.58, 5.5], "900 K": [0.0046, 0.046, 0.46, 4.5]}, "conductivity_over_relaxation_time_by_axis_1e18_per_ohm_m_s": {"best conducting": {"300 K": [0.016, 0.16, 1.5, 13], "600 K": [0.0094, 0.094, 0.93, 8.6], "900 K": [0.0071, 0.071, 0.7, 6.7]}, "second": {"300 K": [0.0063, 0.063, 0.61, 5.5], "600 K": [0.0047, 0.047, 0.47, 4.6], "900 K": [0.004, 0.04, 0.4, 3.9]}, "third": {"300 K": [0.0055, 0.055, 0.52, 4.1], "600 K": [0.0034, 0.034, 0.34, 3.2], "900 K": [0.0028, 0.028, 0.28, 2.7]}}, "fermi_level_below_the_valence_band_top_eV": {"300 K": [-0.14, -0.08, -0.02, 0.05], "600 K": [-0.37, -0.25, -0.13, 0.0], "900 K": [-0.61, -0.43, -0.26, -0.07]}, "conductivity_mass_in_electron_masses": {"300 K": [3.1, 3.1, 3.2, 3.8], "600 K": [4.8, 4.8, 4.9, 5.2], "900 K": [6.1, 6.1, 6.1, 6.3]}, "seebeck_mass_in_electron_masses": {"300 K": [6.9, 6.9, 7.3, 8.7], "600 K": [7.1, 7.1, 7.1, 7.0], "900 K": [6.3, 6.3, 6.3, 6.2]}, "highest_power_factor_over_relaxation_time_1e10_W_per_m_K2_s": {"300 K": 26, "600 K": 33, "900 K": 35}, "doping_at_that_power_factor_per_cm3": {"300 K": 1e+21, "600 K": 1e+21, "900 K": 1e+21}, "seebeck_coefficient_at_that_power_factor_microvolt_per_K": {"300 K": 188, "600 K": 245, "900 K": 279}, "gap_of_these_bands_eV": 4.68}, "structure": {"cell": {"a": 9.819, "b": 3.653, "c": 6.625, "beta": 118.86}, "sites": [["Zr", "2a", 0, 0, 0], ["Ti", "2a", 0.1547, 0, 0.6007], ["Ti", "2a", 0.7991, 0, 0.3573], ["O", "2a", 0.2382, 0, 0.3471], ["O", "2a", 0.3344, 0, 0.8723], ["O", "2a", 0.6215, 0, 0.0568], ["O", "2a", 0.6812, 0, 0.5496], ["O", "2a", 0.9464, 0, 0.2632], ["O", "2a", 0.9913, 0, 0.6725]], "relaxed_in": "r²SCAN", "starting_structure": "a calculated one from the Alexandria database"}, "ground_state": {"method": "r²SCAN", "program": "dft", "energy_above_hull_meV_per_atom": 45, "magnetic_order": "none"}, "notes_on_the_results": {"notes": ["The bands are r²SCAN's, corrected by a fit to HSE06's own levels at 59 k-points. Near the edges the fit misses a point that is left out of it by about 2 meV, on average.", "The bands have a gap of 4.68 eV, against a gap of 3.44 eV in r²SCAN with spin–orbit coupling.", "Within 0.3 eV of their top, the valence bands have maxima at Γ (one valley), at a point near k = (0.7, 0.37, 0.13) (2 valleys, 0.05 eV lower), at a point near k = (0.05, 0.17, −0.02) (2 valleys, 0.25 eV lower), at a point near k = (1, 0.18, 0) (2 valleys, in one spin–orbit branch, 0.25 eV lower) and further off at other points. Here k is in the reciprocal axes of the conventional cell. Valleys with a barrier of under 15 meV between them count as one. Where the coupling parts the spins, a valley that is named for a point may lie beside it.", "The highest power factor is sought among the dopings of 10¹⁷ to 10²¹ per cm³ that give the coefficient the carriers' own sign, and leave the Fermi level within 0.5 eV of the gap. At 300, 600 and 900 K it is still rising at one of those limits.", "The remaining notes are on the crystal's structure and ground state.", "Another structure of this formula, one from the Materials Project in space group P1, lies 12 meV per atom below the crystal."]}, "run_times": {"this_property": ["r²SCAN+SOC single point with band energies, 4 runs (9 atoms, 108 k-points): from 11 s (bands at 21 k-points) to 24 s (bands at 132 k-points) on 16 vCPUs (AMD EPYC), summing to 63 s.", "Gaussian-process model of a hybrid's correction to the bands, 3 runs: 2 to 4 s each on 4 vCPUs (AMD EPYC), summing to 9 s.", "HSE06+SOC single point with band energies, 2 runs (9 atoms, 60 k-points, light settings): 59 s (bands at 17 k-points) and 72 s (bands at 21 k-points) on 16 vCPUs (AMD EPYC).", "BoltzTraP2, band interpolation and Boltzmann transport (9 atoms, 22 bands, 237 irreducible k-points): 11 s on 4 vCPUs (AMD EPYC).", "BoltzTraP2, band interpolation and search for valleys (9 atoms, 22 bands, 237 irreducible k-points): 5 s on 4 vCPUs (AMD EPYC).", "Together these used 53 vCPU-minutes."]}}